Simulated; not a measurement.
{"formula": "DyAl3Cl12", "space_group": "P3_112", "property": "point defect", "of": {"defect": "Si on Al's site", "site": ["Al", "6c", 0.0305, 0.4434, 0.2653]}, "method": {"name": "HSE06 supercell at one k-point, with the atoms held where r²SCAN+rVV10 left them after a search in PBEsol, and corrected for its size", "program": "VASP 6.6.1, with our DFT code for the band gap and the permittivities, and pydefect 0.10.1 for the correction"}, "notes": ["Only the nearest neighbours are listed, so longer bonds may be left out.", "The remaining notes are on the crystal's structure and ground state.", "Dy is calculated as trivalent, with its 4f electrons held in the core, so their moment and levels are left out. Its PAW file is pslibrary's, regenerated with an added f projector that was set by agreement with VASP.", "The gap in r²SCAN+rVV10 is usually too narrow, but the 4f levels that are left out, above all Pr's and Tb's, can really lie inside a wide gap, and make the real one narrower still."], "caution": "Some of these results are doubtful; see the notes after them.", "values": {"host_band_gap_eV": 5.7, "stable_charges": [1, -1], "further_charges_may_be_stable": true, "transition_levels": [{"charges": "+1/-1", "above_valence_band_eV": 3.93, "below_conduction_band_eV": 1.77}]}, "structure": {"cell": {"a": 10.331, "c": 15.305}, "sites": [["Dy", "3a", 0.1689, 0.8311, "1/3"], ["Al", "3b", 0.9286, 0.0714, "5/6"], ["Al", "6c", 0.0305, 0.4434, 0.2653], ["Cl", "6c", 0.0092, 0.1754, 0.5147], ["Cl", "6c", 0.0208, 0.4775, 0.6087], ["Cl", "6c", 0.1589, 0.3401, 0.2846], ["Cl", "6c", 0.1616, 0.5028, 0.8041], ["Cl", "6c", 0.2796, 0.1297, 0.3849], ["Cl", "6c", 0.5007, 0.1808, 0.8753]], "relaxed_in": "r²SCAN+rVV10", "starting_structure": "a measured one from the Crystallography Open Database"}, "ground_state": {"method": "r²SCAN+rVV10", "program": "our DFT code", "energy_above_hull_meV_per_atom": 39, "magnetic_order_without_4f_moments": "none"}, "notes_on_the_results": {"notes": ["Charges from +1 to −1 were calculated, in a supercell of 48 atoms whose images lie 10.3 Å apart. There, at one mean-value k-point, away from Γ, VASP relaxed 13 defect structures with PBEsol, and then, with r²SCAN+rVV10, the best at each charge that the defect held. A relaxation stops, often at its first step in the second functional, once it is predicted to gain under 4 meV more in the first or 8 meV in the second, and that gain is counted. One that runs out of steps may have up to 50 meV left. The size correction (after Kumagai and Oba) uses a static permittivity taken as 3.9. In our DFT code's perturbation theory with r²SCAN a polar vibration is too near zero in frequency to fix the permittivity, and that vibration is taken as real and very soft. Of two sites it is on the one that is lowest at a charge of +1, by 0.55 eV in PBEsol. Its other charges were started only there, and on another site its levels may differ.", "VASP then ran HSE06 on three of the defect's structures and on the perfect cell, with the atoms held. Those are the states that were stable in r²SCAN or might become so, and the hybrid hasn't tested any other charge. The valence-band top is the perfect cell's highest level, moved by r²SCAN's step from its k-point to the true top, and the gap of 5.7 eV is HSE06's by our DFT code. The 4f electrons of Dy are held in the core, so any band edge, level or trapping that they would bring is left out.", "As the Fermi level rises through the gap, the defect's charge goes from +1 to −1. (+1/−1) lies 3.93 eV above the valence-band top and 1.77 eV below the conduction-band bottom. It takes more than one electron at once, but there the charge 0 lies 0.10 eV higher, so near that a negative U isn't shown.", "Counting from the valence-band top, the study from r²SCAN+rVV10's energies, in the same gap, has (+1/−1) at 3.88 eV.", "At a charge of +1, it has 4 Cl at 1.99 to 2.07 Å, where Al had 4 Cl at 2.09 to 2.21 Å. At a charge of −1, it has 3 Cl at 2.16 to 2.45 Å, where Al had 4 Cl at 2.09 to 2.21 Å (of which 1 Cl is now 3.24 Å away), and lies 1.1 Å off the site, and one Cl atom has moved 2.1 Å off its site.", "HSE06 often makes so wide a gap too narrow, by a few tenths of an eV or, in the widest, by over 2 eV, so levels may lie further from one edge or both than is given, and one just inside the true gap may be missed.", "The remaining notes are on the crystal's structure and ground state.", "Its volume ends 5% smaller than in the measured structure from which it began. The calculation leaves out thermal and zero-point expansion."], "on_the_method": {"known_error": "Twenty donors' levels were 0.13 eV from measured ones on average, but the eight deeper than 0.1 eV were 0.3 off and the worst 1.2."}}, "run_times": {"this_property": ["Our DFT code, r²SCAN single point (48 atoms, 12 k-points): 48 s on 4 vCPUs (AMD EPYC).", "Our DFT code, r²SCAN single point (48 atoms, 48 k-points): 26 s on 16 vCPUs (AMD EPYC).", "Our DFT code, r²SCAN single point with band energies, 3 runs (48 atoms): from 18 s (12 k-points, bands at 3 k-points) to 33 s (12 k-points, bands at 18 k-points) on 16 vCPUs (AMD EPYC), summing to 70 s.", "Our DFT code, HSE06 single point (48 atoms, 3 k-points): 2.0 min on 32 vCPUs (AMD EPYC).", "Our DFT code, r²SCAN DFPT Γ-point phonons, permittivity and Born charges with their ground state (48 atoms, 12 k-points): 90 min on 16 vCPUs (AMD EPYC).", "pydefect, finite-size charge corrections, 14 runs: 1 to 3 s each on 4 vCPUs (AMD EPYC), summing to 29 s.", "Its runs, timed or not, include those on the perfect crystal, and the semilocal search for the defect's structures."]}}